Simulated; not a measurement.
{"stack_from_the_bottom_up": "Cu(111) | about 7.5 B atoms per nm² | Cu(111)", "subject": "The electrical resistance and the adhesion of a join that holds foreign atoms, such as an etch, a precursor or the air leaves, as at the floor of a via in a chip's wiring.", "series": ["Conductors on both sides of about 7.5 B atoms per nm² (what changes is the conductor)", "B between two crystals of Cu(111) (what changes is its amount)", "About 7.5 foreign atoms per nm² between two crystals of Cu(111) (what changes is their element)"], "method": {"structure": "Plane-wave PAW r²SCAN in our DFT code, at 0 K, with a smooth cutoff centred on 450 eV and no spin–orbit coupling. The slab has 123 atoms and 66 Å², with vacuum beyond it and a dipole correction. Its crystals share one plane lattice, at which each bulk was relaxed along the normal. Each lead's outer planes keep that bulk's spacing, and the upper ones move as one block. The rest was relaxed with 12 k-points in the plane and 0.2 eV of Gaussian smearing, without spin.", "search": "The learned potentials PET-MAD-XS and PET-MAD proposed forms, in 1,980 relaxations and short anneals. Those varied each crystal's translation and twin, the foreign atoms' places, and the number of each lead's atoms at its face (by whole formula units), which come from or go to its bulk. 4 of 4 independent searches ended within 0.01 J/m² of PET-MAD's lowest. r²SCAN relaxed 14 forms, and the lowest that kept both leads' crystals whole is given, whose start PET-MAD had put 0.06 J/m² over its own. The faces, their orientation and the repeat were chosen, and the foreign atoms were kept at the join and from forming a gas's molecules, so their loss wasn't tried.", "resistance": "Landauer transmission at zero bias between two semi-infinite perfect crystals, from plane-wave PAW DFT in our DFT code, in r²SCAN, PBEsol and LAK (the meta-GGA of Lebeda, Aschebrock and Kümmel), all on one structure. The junction's potential comes from a slab of 243 atoms, with about 15 Å or more of each crystal, k-points that span 38 Å or more, a Gaussian smearing of 0.1 eV and no search for lower electronic states. Each crystal's potential comes from a bulk run of its own. The plane waves fade out smoothly around 450 eV in r²SCAN, 360 eV in PBEsol and 570 eV in LAK. The conductance per area, G, is averaged over the electrons' energies at 300 K, with the atoms at rest, and is summed over 74 inequivalent k-points in r²SCAN, on a fixed mesh of 12×12. With G₁ and G₂ the perfect crystals' ballistic conductances, the specific resistance is 1/G − (1/G₁ + 1/G₂)/2, a formula that takes the arriving electrons' directions to be randomised. 1 fΩ m² is 10⁻¹⁵ Ω m².", "adhesion": "The work of separation is the least that was found for a cut at the join, with the foreign atoms free to take any place on either face, so a fast crack may need more. The leads' atoms only relax after each such move, though that can rebuild a face. None comes from or goes to the bulk on parting, so the faces keep any vacancies of the join. The potentials relaxed 698 partings, and r²SCAN their best 4. Those came from two independent searches, whose works agreed within 0.01 J/m². They tried other places for the foreign atoms only in cuts that ran among them or within about a plane of the nearest, though then from any depth, and only relaxed the other cuts. Each half keeps the stack's plane lattice, and was shaken and relaxed by r²SCAN, with no other search for reconstructions. The energies are single points with 28 k-points and 0.15 eV of smearing, extrapolated to none, each with a search for lower electronic states, which tries other magnetic orders in r²SCAN only. PBEsol and RPBE use r²SCAN's structures, scaled evenly to their own mean volume of the two leads."}, "checks_and_errors": {"resistance": "This method missed its lab check. On sharp joins of 27 pairs of elemental metals, the main method differed from the resistances measured in cold, mostly sputtered multilayers by a factor of 1.8 on average, with 16 too high, and several off by over threefold. A magnet counted by a quarter of the sum of its two spins' resistances. Without the 4 pairs that mix most in those samples the mean factor was 1.6. Where two pairs' measurements differ by over 75%, it ordered them rightly 83% of the time. Through a layer of h-BN it was many orders of magnitude under the one measurement, whose transferred sheet may not have been in clean contact. We found no usable measurement for a conducting liner, a residue or a compound's join. As a second code, SIESTA with TBtrans repeated 88 of our smaller junctions in PBEsol, on the same structures and by the same formula. Of those, 53 had a liner or residue, and 81 were drawn at random. It gave no result on 2 more. It hadn't finished 2 more. Our DFT code's whole resistance differed from SIESTA's by a median 1.9%, and by at most 17%.", "adhesion": "Works of adhesion missed our lab check, on 12 similar pairs, nearly all with Cu. Clean cells at 0 K differed from the measurements, most of which were made hot, by 99% of their size on average (10 too high).", "our_tests_of_these_stacks": "In 12 stacks, longer leads with refined k-points moved the resistance by under 4%, but by 9% through graphene. In eight, denser k-points moved the work by under 1%. The structure is far less sure. Nearly tied forms have differed twofold in resistance. In ten such joins a repeat of 1.6 to 2 times the area, with nearly the same amount, changed the resistance by a median 11% and by up to 33%. It changed the work by a median 11% and by up to 43%, except that the weakest join's doubled. Those changes include any misses of the searches. In 12 drawn at random, a search of twice the effort from another seed ended over 0.01 J/m² lower twice and higher twice, by up to 0.09 J/m² (about 4% of a typical work). ", "limits": "A join with foreign atoms is in the lowest form that was found with the conductors' faces free to rearrange, and not as a process would leave it. Leads of one conductor are aligned or twinned, so their clean join has no ordinary grain boundary and little or no resistance, whereas two conductors' has its own. The repeat is too small for wide islands. Semilocal functionals can make an oxide or a halide conduct too well."}, "layers_in_r²SCAN": {"lower Cu": {"crystal": "fcc", "surface_cells": 12, "principal_strains_in_the_plane_percent": [0.0, 0.0], "strain_along_the_normal_percent": 0.0}, "B": {"atoms": {"B": 5}, "atoms_per_nm2": 7.5, "range_of_their_heights_A": 1.0}, "upper Cu": {"crystal": "fcc", "surface_cells": 12, "principal_strains_in_the_plane_percent": [0.0, 0.0], "strain_along_the_normal_percent": 0.0, "least_angle_between_its_closest_rows_and_those_of_the_crystal_below_deg": 0, "orientation": "the lower lead's"}, "the_conductor's_atoms_at_the_join_beyond_two_perfect_faces": -2}, "resistance": {"by_method": {"r²SCAN": {"specific_resistance_fOhm_m2": 0.353, "conductance_per_fOhm_m2": 0.8004, "perfect_crystal's_ballistic_conductance_per_fOhm_m2": 1.12, "percent_of_channels_reflected": 28.3, "change_in_the_resistance_on_every_other_k_point_percent": 2.1}, "PBEsol": {"specific_resistance_fOhm_m2": 0.345, "conductance_per_fOhm_m2": 0.8055, "perfect_crystal's_ballistic_conductance_per_fOhm_m2": 1.11, "percent_of_channels_reflected": 27.8, "change_in_the_resistance_on_every_other_k_point_percent": 2.5}, "LAK": {"specific_resistance_fOhm_m2": 0.369, "conductance_per_fOhm_m2": 0.7914, "perfect_crystal's_ballistic_conductance_per_fOhm_m2": 1.12, "percent_of_channels_reflected": 29.2, "change_in_the_resistance_on_every_other_k_point_percent": 0.8}}, "range_across_methods_as_percent_of_their_mean": 6.8, "what_it_adds_to_a_via_of_10_by_10_nm_in_r²SCAN_ohm": 3.53}, "adhesion": {"the weakest cut": {"work_of_separation_J_m2": {"r²SCAN": 2.71, "PBEsol": 2.92, "RPBE": 1.92}, "B_atoms_on_each_half": {"lower": 0, "upper": 5}, "outer_layers_of_each_relaxed_half_ending_at_its_face": {"lower": "12 Cu / 12 Cu / 12 Cu", "upper": "12 Cu / 10 Cu + 5 B"}, "work_functions_of_the_parted_faces_in_r²SCAN_eV": {"lower half": 4.85, "upper half": 4.86}}}, "other_low_forms": [{"upper_lead's_orientation": "turned by 180° about the normal from the given form's", "r²SCAN_energy_over_the_given_form_J_m2": 0.007, "r²SCAN_specific_resistance_fOhm_m2": 0.356}, {"r²SCAN_energy_over_the_given_form_J_m2": 0.01, "r²SCAN_specific_resistance_fOhm_m2": 0.356}], "bonds_and_charges_in_r²SCAN": {"B": {"its_atoms": {"B": {"atoms": 5, "mean_bader_charge_e": -0.24}}, "their_neighbours": {"B-B": {"shortest_A": 1.7, "within_2.02_A": {"for_each_atom": 2.4, "mean_A": 1.72}}, "B-Cu": {"shortest_A": 2.03, "within_2.59_A": {"for_each_atom": 6.6, "mean_A": 2.26}}}, "the_leads'_atoms_within_its_range_of_heights": {"Cu": {"atoms": 10, "mean_bader_charge_e": 0.05}}, "the_leads'_atoms_that_it_touches_beyond_that_range": {"Cu": {"atoms": 10, "mean_bader_charge_e": 0.07}}}, "the leads' deeper relaxed planes": {"lower Cu": {"Cu": {"atoms": 24, "mean_bader_charge_e": 0.0}}, "upper Cu": {"Cu": {"atoms": 19, "mean_bader_charge_e": 0.0}}}, "net_bader_charge_e_per_nm2": {"B": -1.8}}, "notes": ["From the bottom up, the repeat's layers of atoms around the B are 12 Cu / 12 Cu / 10 Cu + 5 B (over 1.0 Å) / 12 Cu / 12 Cu, with 2.1, 2.1, 2.1 and 2.1 Å between their mean heights. Those foreign atoms have 6 bonds to each other. The plane there that the fewest bonds between the leads' atoms cross has 80% as many as in the lower crystal, counting a bond as fading from 2.6 to 2.91 Å.", "On parting, 10 Cu of the leads moved by over 1 Å (up to 1.4), and the work includes whatever that rebuilding gains."], "structure": {"about": "The relaxed slab. Its first 24 atoms and its next 24 are perfect crystal, which the lower and the upper lead continue.", "cell_A": [[8.7585, 0.0, 0.0], [-4.3793, 7.5851, 0.0], [0.0, 0.0, 32.0]], "atoms_A": [["Cu", -2.92, 5.057, 8.564], ["Cu", 1.46, 0.0, 8.564], ["Cu", 1.46, 2.528, 8.564], ["Cu", 1.46, 5.057, 8.564], ["Cu", 5.839, 0.0, 8.564], ["Cu", 5.839, 2.528, 8.564], ["Cu", -0.73, 3.793, 8.564], ["Cu", -0.73, 6.321, 8.564], ["Cu", 3.649, 1.264, 8.564], ["Cu", 3.649, 3.793, 8.564], ["Cu", 3.649, 6.321, 8.564], ["Cu", -0.73, 1.264, 8.564], ["Cu", -3.649, 6.321, 6.5], ["Cu", 0.73, 1.264, 6.5], ["Cu", 0.73, 3.793, 6.5], ["Cu", 0.73, 6.321, 6.5], ["Cu", 5.109, 1.264, 6.5], ["Cu", 5.109, 3.793, 6.5], ["Cu", -1.46, 5.057, 6.5], ["Cu", 2.92, 0.0, 6.5], ["Cu", 2.92, 2.528, 6.5], ["Cu", 2.92, 5.057, 6.5], ["Cu", 7.299, 0.0, 6.5], ["Cu", -1.46, 2.528, 6.5], ["Cu", 1.545, 0.156, 23.095], ["Cu", 1.545, 2.684, 23.095], ["Cu", 1.545, 5.213, 23.095], ["Cu", 5.924, 0.156, 23.095], ["Cu", 5.924, 2.684, 23.095], ["Cu", -2.835, 5.213, 23.095], ["Cu", -0.645, 6.477, 23.095], ["Cu", 3.734, 1.42, 23.095], ["Cu", 3.734, 3.948, 23.095], ["Cu", 3.734, 6.477, 23.095], ["Cu", -0.645, 1.42, 23.095], ["Cu", -0.645, 3.948, 23.095], ["Cu", -2.105, 6.477, 25.159], ["Cu", 2.274, 1.42, 25.159], ["Cu", 2.274, 3.948, 25.159], ["Cu", 2.274, 6.477, 25.159], ["Cu", 6.654, 1.42, 25.159], ["Cu", -2.105, 3.948, 25.159], ["Cu", 0.085, 5.213, 25.159], ["Cu", 4.464, 0.156, 25.159], ["Cu", 4.464, 2.684, 25.159], ["Cu", 4.464, 5.213, 25.159], ["Cu", 0.085, 0.156, 25.159], ["Cu", 0.085, 2.684, 25.159], ["Cu", -0.716, 1.231, 14.892], ["Cu", -0.729, 3.799, 14.794], ["Cu", -0.736, 6.317, 14.726], ["Cu", 3.583, 1.253, 14.652], ["Cu", 3.656, 3.786, 14.727], ["Cu", 3.669, 6.259, 14.658], ["Cu", 1.447, 0.006, 14.727], ["Cu", 1.471, 2.562, 14.784], ["Cu", 1.457, 5.054, 14.727], ["Cu", 5.836, 0.002, 14.71], ["Cu", 5.798, 2.525, 14.889], ["Cu", -2.903, 5.084, 14.789], ["Cu", 7.292, 2.51, 12.769], ["Cu", -1.452, 5.047, 12.689], ["Cu", -1.466, 7.574, 12.638], ["Cu", 2.905, 2.537, 12.659], ["Cu", 2.917, 5.044, 12.639], ["Cu", 7.315, 0.007, 12.688], ["Cu", 0.724, 1.27, 12.722], ["Cu", 0.722, 3.793, 12.689], ["Cu", 0.734, 6.324, 12.661], ["Cu", 5.111, 1.278, 12.684], ["Cu", 5.123, 3.787, 12.722], ["Cu", -3.63, 6.309, 12.662], ["Cu", -2.186, 3.78, 10.644], ["Cu", -2.185, 6.31, 10.606], ["Cu", 2.179, 1.264, 10.617], ["Cu", 2.18, 3.791, 10.606], ["Cu", 2.194, 6.328, 10.61], ["Cu", 6.572, 1.268, 10.632], ["Cu", -0.011, 2.523, 10.644], ["Cu", 0.0, 5.054, 10.617], ["Cu", 4.385, 0.006, 10.609], ["Cu", 4.38, 2.531, 10.622], ["Cu", 4.385, 5.047, 10.618], ["Cu", 0.004, 0.001, 10.624], ["Cu", 0.784, 3.876, 16.865], ["Cu", 0.759, 6.383, 16.82], ["Cu", 4.903, 6.552, 16.862], ["Cu", 0.9, 1.458, 16.903], ["Cu", 3.212, 2.467, 16.86], ["Cu", 5.181, 4.04, 16.911], ["Cu", 2.924, 4.984, 16.826], ["Cu", -1.388, 2.669, 16.918], ["Cu", -1.531, 7.557, 16.821], ["Cu", 0.083, 2.698, 18.998], ["Cu", 0.082, 5.222, 18.93], ["Cu", 4.428, 0.191, 18.865], ["Cu", 4.449, 2.733, 19.066], ["Cu", 4.451, 5.216, 19.003], ["Cu", 0.122, 0.176, 19.063], ["Cu", 2.272, 1.417, 19.001], ["Cu", 2.259, 3.915, 18.941], ["Cu", 2.311, 6.466, 18.866], ["Cu", 6.641, 1.406, 18.991], ["Cu", -2.104, 3.958, 18.999], ["Cu", -2.135, 6.453, 18.939], ["Cu", 0.815, 1.433, 21.075], ["Cu", 0.805, 3.96, 21.034], ["Cu", 0.817, 6.491, 20.973], ["Cu", 5.181, 1.408, 21.034], ["Cu", 5.195, 3.961, 21.076], ["Cu", -3.558, 6.472, 21.055], ["Cu", 3.002, 0.148, 21.016], ["Cu", 2.988, 2.69, 21.057], ["Cu", 2.989, 5.212, 21.017], ["Cu", 7.372, 0.143, 21.033], ["Cu", -1.381, 2.684, 21.055], ["Cu", -1.37, 5.216, 21.033], ["B", 7.868, 0.586, 17.349], ["B", 4.615, 0.86, 16.365], ["B", 5.316, 2.048, 17.364], ["B", 2.804, 6.956, 16.372], ["Cu", -1.426, 5.15, 16.864], ["B", 6.316, 0.838, 16.631]]}, "run_times": ["r²SCAN relaxation of a bulk crystal, in our DFT code (1 atoms): 5 s on 8 vCPUs (AMD EPYC).", "r²SCAN relaxation of the bulk crystals on their common plane lattice, in our DFT code (1 atoms): 6 s on 8 vCPUs (AMD EPYC).", "search for the stack's forms with the learned potentials PET-MAD-XS and PET-MAD, 4 runs (123 atoms): 2,912 to 5,720 s each on 16 vCPUs (AMD EPYC, Intel Xeon).", "r²SCAN relaxation of the stack, in our DFT code, 14 runs (121 to 124 atoms): 14 to 29 s each on one H200.", "r²SCAN single point of a strained bulk crystal, in our DFT code (1 atoms): 15 s on 8 vCPUs (AMD EPYC).", "r²SCAN single point, in our DFT code, 5 runs (60 to 123 atoms): 30 to 69 s each on one H200.", "search for the weakest cut with the learned potentials PET-MAD-XS and PET-MAD, 2 runs (123 atoms): 281 to 369 s each on 16 vCPUs (AMD EPYC, Intel Xeon).", "r²SCAN relaxation of one of the parted halves, in our DFT code, 8 runs (48 to 75 atoms): 8 to 14 s each on one H200.", "PBEsol relaxation of a bulk crystal, in our DFT code (1 atoms): 5 s on 8 vCPUs (AMD EPYC).", "PBEsol single point, in our DFT code, 3 runs (60 to 123 atoms): 18 to 34 s each on one H200.", "RPBE relaxation of a bulk crystal, in our DFT code (1 atoms): 5 s on 8 vCPUs (AMD EPYC).", "RPBE single point, in our DFT code, 3 runs (60 to 123 atoms): 16 to 31 s each on one H200.", "r²SCAN transmission in our DFT code, 3 runs (243 atoms): 85 to 93 s each on one H200.", "PBEsol transmission in our DFT code (243 atoms): 88 s on one H200.", "LAK transmission in our DFT code (243 atoms): 143 s on one H200."]}